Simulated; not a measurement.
{"formula": "Bi4O4Se3", "space_group": "Amm2", "property": "lattice thermal conductivity", "of": {"temperature_K": 300}, "method": {"name": "harmonic phonons by finite displacements in r²SCAN", "program": "Our DFT code for the forces and phonopy 4.13 for the interpolation, with our own scripts for the force constants and sums", "known_error": "In our tests of r²SCAN, 11 of 136 crystals with a measured structure had an imaginary mode, and in 7 crystals whose lowest mode was at 20i to 73i cm⁻¹, VASP's lay within 9 cm⁻¹ of it."}, "notes": ["The vibrations are calculated without spin–orbit coupling, which can shift them with such heavy atoms.", "The remaining notes are on the crystal's structure and ground state.", "The ground state's two gaps alone don't show whether spin–orbit coupling has inverted the bands.", "Without spin–orbit coupling, the gap in r²SCAN of a compound of Pb, Bi or Po can be far wider than the real one, as it is in PbTe and Bi₂Te₃.", "With spin–orbit coupling a gap in r²SCAN is usually too narrow, unless the bands are inverted, so it needn't be nearer the real one than the gap without."], "structure": {"cell": {"a": 8.379, "b": 3.923, "c": 13.282}, "sites": [["Bi", "2a", 0, 0, 0], ["Bi", "2b", 0.5, 0, 0.0165], ["Bi", "4c", 0.2324, 0, 0.6879], ["O", "2a", 0, 0, 0.5824], ["O", "2b", 0.5, 0, 0.612], ["O", "4c", 0.2402, 0, 0.0848], ["Se", "2a", 0, 0, 0.2969], ["Se", "4c", 0.3542, 0, 0.3516]], "relaxed_in": "r²SCAN", "starting_structure": "a calculated one, made by putting other elements into a structure from the Materials Project or the Crystallography Open Database and relaxing it with the learned potential PET-OMat"}, "values": {"conductivity_W_per_m_K": null}, "ground_state": {"method": "r²SCAN", "program": "our DFT code", "energy_above_hull_meV_per_atom": 49, "magnetic_order": "none"}, "notes_on_the_results": {"notes": ["No conductivity was calculated, since the Boltzmann equation needs every phonon to be real.", "There are imaginary modes at 2 of the 6 wavevectors that were calculated. The lowest calculated mode is 24i cm⁻¹ at Γ. It has 56% of its kinetic energy on Bi and 40% on Se, and moves the atoms mostly along a. So the crystal would probably distort at 0 K, unless zero-point motion prevents it. Heat can make such a structure stable, which harmonic phonons can't show."]}, "run_times": {"this_property": ["Our DFT code, r²SCAN single point, 94 runs: from 20 s (11 atoms, 256 k-points) to 73 s (22 atoms, 128 k-points) on 16 vCPUs (AMD EPYC), summing to 69 min.", "Our DFT code, r²SCAN DFPT permittivity and Born charges with their ground state (11 atoms, 120 k-points, further k-points of its own for the field's response): 44 s on 16 vCPUs (AMD EPYC).", "phonopy, phonon spectrum and thermal properties from given force constants (11 atoms): 4 s on 4 vCPUs (AMD EPYC).", "phonopy, phonon density of states from given force constants (11 atoms): 3 s on 4 vCPUs (AMD EPYC).", "Together these used 19 vCPU-hours."]}}